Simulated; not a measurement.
{"formula": "NiH2P2O6·6H2O", "space_group": "P2_1/c", "property": "electric field gradients and quadrupole couplings", "method": {"name": "r²SCAN+U+rVV10 (U = 2.4 eV on Ni)", "program": "our DFT code", "known_error": "In our tests on 74 crystals, none a known magnet or with a U, 83 quadrupole couplings lay typically 10% from the measured ones, but small ones can be far off, and in four salts with nearly degenerate d orbitals Fe's Mössbauer splittings were mostly 1.6 to 3 times too large."}, "notes": ["The gradients are for atoms at rest. Vzz is the tensor's principal value of largest size. A coupling is the size of eQVzz/h, for the isotope's tabulated quadrupole moment Q (Stone, IAEA, INDC(NDS)-0833, 2021). A site's number counts its element's sites in the structure's order.", "The gradient at Ni is less sure than the known error says. In our repeats of gradients over 0.3 × 10²¹ V/m² that passed our other checks, our DFT code's and VASP's sizes differed by over a quarter at 17 of 48 sites of Ni and 12 of 44 of Ir, against 4% of all others.", "The gradients are those of the magnetic state, whose order, uneven filling of the orbitals or slight distortion can give a site a gradient or an asymmetry that the structure's symmetry forbids. Where it makes a site's atoms differ, the largest is given. An NQR line leaves out the hyperfine field of that order, which would split it.", "Our tests had no ²H. Where water or a CH₃, NH₃ or NH₄ group turns, a measured coupling is an average, and can be far smaller.", "The remaining notes are on the crystal's structure and ground state.", "In our tests on oxides of divalent Mn or Ni, the gap in r²SCAN with a U was mostly too narrow, by up to 1.8 eV.", "r²SCAN+U+rVV10 can choose the wrong magnetic order, or give one to a crystal that really has none."], "caution": "The crystal's structure or ground state is in some doubt; see the notes after the results.", "values": {"sites": {"Ni": {"Vzz_1e21_V_per_m2": 3.26, "asymmetry": 0.3, "isotope": "61Ni", "quadrupole_coupling_size_MHz": 12.8, "highest_NQR_line_MHz": 6.47}, "H1": {"Vzz_1e21_V_per_m2": 3.31, "asymmetry": 0.11, "isotope": "2H", "quadrupole_coupling_size_MHz": 0.228, "highest_NQR_line_MHz": 0.178}, "H2": {"Vzz_1e21_V_per_m2": 3.69, "asymmetry": 0.12, "isotope": "2H", "quadrupole_coupling_size_MHz": 0.255, "highest_NQR_line_MHz": 0.199}, "H3": {"Vzz_1e21_V_per_m2": 3.69, "asymmetry": 0.09, "isotope": "2H", "quadrupole_coupling_size_MHz": 0.255, "highest_NQR_line_MHz": 0.197}, "H4": {"Vzz_1e21_V_per_m2": 3.39, "asymmetry": 0.12, "isotope": "2H", "quadrupole_coupling_size_MHz": 0.234, "highest_NQR_line_MHz": 0.183}, "H5": {"Vzz_1e21_V_per_m2": 3.48, "asymmetry": 0.12, "isotope": "2H", "quadrupole_coupling_size_MHz": 0.24, "highest_NQR_line_MHz": 0.187}, "H6": {"Vzz_1e21_V_per_m2": 2.35, "asymmetry": 0.16, "isotope": "2H", "quadrupole_coupling_size_MHz": 0.162, "highest_NQR_line_MHz": 0.128}, "H7": {"Vzz_1e21_V_per_m2": 3.65, "asymmetry": 0.12, "isotope": "2H", "quadrupole_coupling_size_MHz": 0.252, "highest_NQR_line_MHz": 0.196}, "P": {"Vzz_1e21_V_per_m2": 4.43, "asymmetry": 0.28}, "O1": {"Vzz_1e21_V_per_m2": -12.8, "asymmetry": 0.73, "Vzz_axis": "at 84° to the line to its nearest atom, an H", "isotope": "17O", "quadrupole_coupling_size_MHz": 7.9, "highest_NQR_line_MHz": 2.18}, "O2": {"Vzz_1e21_V_per_m2": -12.7, "asymmetry": 0.78, "Vzz_axis": "at 83° to the line to its nearest atom, an H", "isotope": "17O", "quadrupole_coupling_size_MHz": 7.89, "highest_NQR_line_MHz": 2.16}, "O3": {"Vzz_1e21_V_per_m2": -14.0, "asymmetry": 0.68, "Vzz_axis": "at 84° to the line to its nearest atom, an H", "isotope": "17O", "quadrupole_coupling_size_MHz": 8.66, "highest_NQR_line_MHz": 2.42}, "O4": {"Vzz_1e21_V_per_m2": 7.87, "asymmetry": 0.15, "Vzz_axis": "towards a neighbouring P", "isotope": "17O", "quadrupole_coupling_size_MHz": 4.87, "highest_NQR_line_MHz": 1.45}, "O5": {"Vzz_1e21_V_per_m2": 11.5, "asymmetry": 0.68, "Vzz_axis": "at 31° to the line to its nearest atom, an H", "isotope": "17O", "quadrupole_coupling_size_MHz": 7.14, "highest_NQR_line_MHz": 1.99}, "O6": {"Vzz_1e21_V_per_m2": 7.25, "asymmetry": 0.13, "Vzz_axis": "towards a neighbouring P", "isotope": "17O", "quadrupole_coupling_size_MHz": 4.49, "highest_NQR_line_MHz": 1.34}}}, "structure": {"cell": {"a": 9.088, "b": 5.817, "c": 12.331, "beta": 129.45}, "sites": [["Ni", "2a", 0, 0, 0], ["H", "4e", 0.102, 0.1619, 0.8589], ["H", "4e", 0.1226, 0.6938, 0.7344], ["H", "4e", 0.1741, 0.2231, 0.7059], ["H", "4e", 0.2034, 0.1314, 0.6022], ["H", "4e", 0.3022, 0.7352, 0.0886], ["H", "4e", 0.3513, 0.5443, 0.3922], ["H", "4e", 0.3846, 0.5645, 0.6943], ["P", "4e", 0.4564, 0.145, 0.5301], ["O", "4e", 0.0148, 0.597, 0.6645], ["O", "4e", 0.1072, 0.194, 0.6067], ["O", "4e", 0.2804, 0.6029, 0.5963], ["O", "4e", 0.3137, 0.2127, 0.8996], ["O", "4e", 0.3553, 0.7085, 0.3664], ["O", "4e", 0.3966, 0.0491, 0.6105]], "relaxed_in": "r²SCAN+U+rVV10 (U = 2.4 eV on Ni)", "starting_structure": "a measured one from the Crystallography Open Database"}, "ground_state": {"method": "r²SCAN+U+rVV10", "program": "our DFT code", "energy_above_hull_meV_per_atom": 29, "magnetic_order": "ferromagnetic", "kind_of_order_is_decided_in_this_method": false}, "notes_on_the_results": {"notes": ["By Löwdin's projections, O1's p orbital along the axis of Vzz holds 1.94 electrons, and the two across it 1.59 each on average; O2's p orbital along the axis of Vzz holds 1.93 electrons, and the two across it 1.58 each on average; O3's p orbital along the axis of Vzz holds 1.95 electrons, and the two across it 1.58 each on average. These counts move charge from anions to cations, so they compare only between sites with like neighbours, and to about 0.03 electron. In our tests such counts followed large changes of a gradient, but not always those of about 10%.", "The remaining notes are on the crystal's structure and ground state.", "Its volume ends 5% smaller than in the measured structure from which it began. The calculation leaves out thermal and zero-point expansion.", "The magnetic order is undecided, since the lowest states are too close to rank with confidence."]}, "run_times": {"this_property": ["Our DFT code, r²SCAN+U+rVV10 single point with electric field gradients (58 atoms, 80 k-points, spin-polarised): 1.8 min on 16 vCPUs (Intel Xeon).", "Our DFT code, r²SCAN+U+rVV10 single point (58 atoms, 80 k-points, spin-polarised): 3.1 min on 16 vCPUs (Intel Xeon).", "Together these used 78 vCPU-minutes."]}}